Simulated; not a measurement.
{"formula": "RaLa3Ni2O8", "space_group": "Amm2", "property": "Bader charges", "method": {"name": "r²SCAN+U (U = 2.4 eV on Ni), with Bader's analysis of the density", "program": "our DFT code", "known_error": "In our tests on over 100 crystals, our DFT code's and VASP's mean charges of an element differed by 0.01 e in the median, and by about 0.3 e at most, in perchlorates, where our DFT code's match a calculation with all the electrons."}, "notes": ["Sites are numbered by element in the order of the structure's list, and are given only where an element's atoms differ by 0.05 e or more.", "A Bader charge is not an oxidation state: in a salt it's usually smaller, and in an alloy it also counts how the atoms share the space.", "Our own script averages the atoms' charges, and gives any maximum of the density on a bond between two like atoms of a non-metal or metalloid to those atoms.", "The values leave out spin–orbit coupling.", "The remaining notes are on the crystal's structure and ground state.", "Nearly all the compounds of Ra from which the hull is built are copies of like elements' compounds, so a missing competing phase is likelier than usual.", "In our tests on oxides of divalent Mn or Ni, the gap in r²SCAN with a U was mostly too narrow, by up to 1.8 eV.", "r²SCAN+U can choose the wrong magnetic order, or give one to a crystal that really has none."], "caution": "The crystal's structure or ground state is in some doubt; see the notes after the results.", "values": {"mean_charges_e": {"Ra": 1.56, "La": 2.12, "Ni": 1.34, "O": -1.32}, "charges_of_unlike_sites_e": {"O1": -1.4, "O2": -1.34, "O3": -1.39, "O4": -1.39, "O5": -1.27}, "mean_basin_volumes_Å3": {"Ra": 23.0, "La": 18.3, "Ni": 7.9, "O": 12.6}}, "structure": {"cell": {"a": 5.515, "b": 5.469, "c": 12.919}, "sites": [["Ra", "2a", 0, 0, 0], ["La", "2a", 0, 0, 0.2812], ["La", "2b", 0.5, 0, 0.5089], ["La", "2b", 0.5, 0, 0.7848], ["Ni", "2a", 0, 0, 0.6442], ["Ni", "2b", 0.5, 0, 0.1431], ["O", "2a", 0, 0, 0.4686], ["O", "2a", 0, 0, 0.7995], ["O", "2b", 0.5, 0, 0.3283], ["O", "2b", 0.5, 0, 0.9709], ["O", "8f", 0.2642, 0.2517, 0.1531]], "relaxed_in": "r²SCAN+U (U = 2.4 eV on Ni)", "starting_structure": "a guess, made by putting other elements into another crystal's structure, with its cell estimated from like compounds, by learned potentials and a fit to DFT's volumes"}, "ground_state": {"method": "r²SCAN+U", "program": "our DFT code", "energy_above_hull_meV_per_atom": 36, "magnetic_order": "ferromagnetic", "kind_of_order_is_decided_in_this_method": false}, "notes_on_the_results": {"notes": ["The remaining notes are on the crystal's structure and ground state.", "The magnetic order is undecided, since the lowest states are too close to rank with confidence."]}, "run_times": {"this_property": ["Our DFT code, r²SCAN+U single point with Bader charges (14 atoms, 200 k-points, spin-polarised): 21 s on 16 vCPUs (AMD EPYC)."]}}